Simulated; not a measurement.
{"formula": "Zn4P6ON12", "space_group": "I-43m", "property": "point defect", "of": {"defect": "N vacancy"}, "method": {"name": "DD-RSH-CAM supercell at one k-point, with the atoms held where r²SCAN left them after a search in PBEsol, and corrected for its size", "program": "VASP 6.6.1, with our DFT code for the band gap and the permittivities, and pydefect 0.10.1 for the correction", "known_error": "Seven anion vacancies' levels were 0.2 eV from measured ones on average."}, "notes": ["Only the nearest neighbours are listed, so longer bonds may be left out.", "The remaining notes are on the crystal's structure and ground state.", "The gap in r²SCAN is typically 20 to 30% too narrow, by our tests."], "caution": "Some of these results are doubtful; see the notes after them.", "structure": {"cell": {"a": 8.023}, "sites": [["Zn", "8c", 0.1483, 0.1483, 0.1483], ["P", "12d", 0.25, 0.5, 0], ["O", "2a", 0, 0, 0], ["N", "24g", 0.1374, 0.1374, 0.4015]], "relaxed_in": "r²SCAN", "starting_structure": "a calculated one from the Materials Project"}, "values": {"host_band_gap_eV": 5.69, "stable_charges": [1, -1, -2, -3], "further_charges_may_be_stable": true, "transition_levels": [{"charges": "+1/-1", "above_valence_band_eV": 3.71, "below_conduction_band_eV": 1.99}, {"charges": "-1/-2", "above_valence_band_eV": 5.57, "below_conduction_band_eV": 0.12}, {"charges": "-2/-3", "above_valence_band_eV": 5.67, "below_conduction_band_eV": 0.02}]}, "ground_state": {"method": "r²SCAN", "program": "our DFT code", "energy_above_hull_meV_per_atom": 0, "magnetic_order": "none"}, "notes_on_the_results": {"notes": ["Charges from +3 to −3 were calculated, in a supercell of 92 atoms whose images lie 11.3 Å apart. There, at one mean-value k-point, away from Γ, VASP relaxed 19 defect structures with PBEsol, and then, with r²SCAN, the best at each charge that the defect held. A relaxation stops, often at its first step in the second functional, once it is predicted to gain under 4 meV more in the first or 8 meV in the second, and that gain is counted. One that runs out of steps may have up to 50 meV left. The size correction (after Kumagai and Oba) uses a static permittivity of 8.6.", "VASP then ran DD-RSH-CAM on five of the defect's structures and on the perfect cell, with the atoms held. Those are the states that were stable in r²SCAN or might become so, and the hybrid hasn't tested any other charge. The valence-band top is the perfect cell's highest level, moved by r²SCAN's step from its k-point to the true top, and the gap of 5.7 eV is DD-RSH-CAM's by our DFT code. DD-RSH-CAM's share of exact exchange falls from 100% at short range to 24% at long range, which is the inverse of the crystal's electronic permittivity, and is half way between at 0.3 Å.", "As the Fermi level rises through the gap, the defect's charge goes from +1 to −1, then −2, then −3. (+1/−1) lies 3.71 eV above the valence-band top and 1.99 eV below the conduction-band bottom. It takes more than one electron at once (negative U), and there the charge 0 lies 0.19 eV higher. (−1/−2) lies 5.57 eV above the valence-band top and 0.12 eV below the conduction-band bottom. (−2/−3) lies 5.67 eV above the valence-band top and 0.02 eV below the conduction-band bottom.", "Counting from the valence-band top, the study from r²SCAN's energies, in HSE06's gap of 4.6 eV, has (+1/−1) at 3.00 eV. That puts (+1/−1) 1.64 eV below HSE06's conduction-band bottom.", "At a charge of +1, its 2 nearest P (at first 1.63 Å away) move about 0.1 Å inwards. At a charge of −1, one Zn atom nearby moves 1.1 Å towards the site, and then has 2 N at 2.07 Å and 2 P at 2.41 Å. At a charge of −2, with one unpaired electron and 47% of the atoms' spin on one Zn, its 2 nearest P (at first 1.63 Å away) move about 0.05 Å outwards. At a charge of −3, its 2 nearest P (at first 1.63 Å away) move by under 0.05 Å on average.", "That near the conduction-band bottom, and at so high a charge, (−1/−2) and (−2/−3) may not lie in the gap at all, given the error of the correction for the cell's size.", "The study in r²SCAN has these doubts, which the hybrid hasn't tested. With the Fermi level at the valence-band top, O on N's site and a distant vacancy of O together cost 3.5 eV less, so there this vacancy may turn into such a pair.", "The charge −2 is stable by only 0.05 eV, which is within this method's error, so it may not be stable at all. In our tests on nine oxides of Zn, Cd or main-group metals, DD-RSH-CAM's gap was always wider than the measured one, by 0.7 eV on average. So this gap may be too wide, and levels may lie nearer one edge or both than is given."]}, "run_times": {"this_property": ["Our DFT code, r²SCAN DFPT permittivity and Born charges with their ground state (23 atoms, 32 k-points, further k-points of its own for the field's response): 14 s on 16 vCPUs (AMD EPYC).", "Our DFT code, RPA@r²SCAN dielectric matrix at one q-point with its ground state (23 atoms, 2 k-points, 1,077 empty bands, 150 eV screening cutoff): 21 s on 16 vCPUs (AMD EPYC).", "Our DFT code, DD-RSH-CAM single point (23 atoms, 3×3×3 k-mesh): 20 s on 16 vCPUs (AMD EPYC).", "Our DFT code, DD-RSH-CAM's screened stand-in single point with band energies (23 atoms, 3×3×3 k-mesh, bands at 4 k-points): 66 s on 16 vCPUs (AMD EPYC).", "Our DFT code, r²SCAN single point (23 atoms, 32 k-points): 6 s on 4 vCPUs (Intel Xeon 6975P-C).", "Our DFT code, HSE06 single point with band energies (23 atoms, 3×3×3 k-mesh, bands at 4 k-points): 37 s on 16 vCPUs (AMD EPYC).", "Our DFT code, r²SCAN single point with band energies (23 atoms, 5×5×5 k-mesh, bands at 4 k-points): 12 s on 4 vCPUs (Intel Xeon 6975P-C).", "Our DFT code, r²SCAN DFPT Γ-point phonons, permittivity and Born charges with their ground state (23 atoms, 32 k-points, further k-points of its own for the field's response): 49 s on 16 vCPUs (AMD EPYC).", "pydefect, finite-size charge corrections, 24 runs: 2 to 3 s each on 4 vCPUs, summing to 54 s.", "Its runs, timed or not, include those on the perfect crystal, and the semilocal search for the defect's structures."]}}